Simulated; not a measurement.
{"formula": "Hf2NbB6", "space_group": "P6/mmm", "property": "electric field gradients and quadrupole couplings", "method": {"name": "r²SCAN", "program": "dft", "known_error": "In our tests on 74 crystals, 83 quadrupole couplings of various elements lay typically 10% from the measured ones, and within 25% four times in five, though small ones can be far off."}, "notes": ["The gradients are for atoms at rest. Vzz is the tensor's principal value of largest size. A coupling is the size of eQVzz/h, for the isotope's tabulated quadrupole moment Q (Stone, IAEA, INDC(NDS)-0833, 2021).", "Spin–orbit coupling is left out, which can move the gradients at and beside Hf. In our tests it moved some heavy elements' by next to nothing, and Bi's in Bi₂Se₃ by over half."], "caution": "Some of these results are doubtful; see the notes after them.", "values": {"sites": {"Hf": {"Vzz_1e21_V_per_m2": 8.96, "asymmetry": 0.0, "isotope": "177Hf", "quadrupole_coupling_size_MHz": 730, "highest_NQR_line_MHz": 156}, "Nb": {"Vzz_1e21_V_per_m2": 5.63, "asymmetry": 0.0, "isotope": "93Nb", "quadrupole_coupling_size_MHz": 43.5, "highest_NQR_line_MHz": 7.26}, "B": {"Vzz_1e21_V_per_m2": -0.15, "asymmetry": 0.02, "Vzz_axis": "at right angles to c", "isotope": "11B", "quadrupole_coupling_size_MHz": 0.147, "highest_NQR_line_MHz": 0.073}}}, "structure": {"cell": {"a": 5.408, "c": 3.429}, "sites": [["Hf", "2c", "1/3", "2/3", 0], ["Nb", "1a", 0, 0, 0], ["B", "6k", 0.3323, 0, 0.5]], "relaxed_in": "r²SCAN", "starting_structure": "a calculated one from the Alexandria database"}, "ground_state": {"method": "r²SCAN", "program": "dft", "energy_above_hull_meV_per_atom": 5, "magnetic_order": "none"}, "notes_on_the_results": {"notes": ["Among the atoms of B, Vzz lies along 3 different directions.", "By Löwdin's projections, B's p orbital along the axis of Vzz holds 0.85 electrons, and the two across it 0.87 each on average. These counts move charge from anions to cations, so they compare only between sites with like neighbours, and to about 0.03 electron. In our tests an imbalance of under 0.2 electron followed the gradient poorly.", "At Hf and Nb, a coarser mesh of k-points may change the gradient by up to a quarter, or by 0.04 × 10²¹ V/m² where it is small."]}, "run_times": {"this_property": ["r²SCAN single point with electric field gradients (9 atoms, 5,400 k-points): 14 s on 16 vCPUs (AMD EPYC).", "r²SCAN single point with electric field gradients (9 atoms, 2,736 k-points): 17 s on 4 vCPUs (AMD EPYC).", "r²SCAN single point (9 atoms, 1,134 k-points): 13 s on 4 vCPUs (AMD EPYC).", "Together these used 5.7 vCPU-minutes."]}}